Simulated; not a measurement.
{"formula": "Ca4BiAsN", "space_group": "I4mm", "property": "plasma frequency and Fermi velocity", "method": {"name": "r²SCAN+rVV10", "program": "The DFT code and BoltzTraP2 26.3.1", "known_error": "In our tests on 28 metals, its plasma frequencies missed the measured ones by 13% in the median and were mostly too high, most of all in the magnets Fe and FeSn, at 1.7 and 2.6 times the measured."}, "notes": ["BoltzTraP2 interpolated the bands from 117 irreducible k-points. The sums over the Fermi surface are at 300 K, without spin–orbit coupling. The plasma frequency is Drude's, unscreened. All electrons are taken to have one mean free path λ, which isn't calculated. Correlations that make electrons heavier are left out."], "values": {"plasma_frequency_eV": 2.45, "rms_fermi_velocity_1e5_m_per_s": 3.76, "resistivity_times_mean_free_path_1e-16_ohm_m2": 32.3, "lowest_plasma_frequency_eV": 2.0, "highest_plasma_frequency_eV": 2.65, "resistivity_times_mean_free_path_along_best_axis_1e-16_ohm_m2": 27.7, "resistivity_times_mean_free_path_along_worst_axis_1e-16_ohm_m2": 48.7}, "structure": {"cell": {"a": 4.706, "c": 15.676}, "sites": [["Ca", "2a", 0, 0, 0], ["Ca", "2a", 0, 0, 0.323], ["Ca", "4b", 0, 0.5, 0.1523], ["Bi", "2a", 0, 0, 0.7999], ["As", "2a", 0, 0, 0.5209], ["N", "2a", 0, 0, 0.1577]], "relaxed_in": "r²SCAN+rVV10", "starting_structure": "a calculated one from the Open Quantum Materials Database"}, "ground_state": {"method": "r²SCAN+rVV10", "program": "dft", "energy_above_hull_meV_per_atom": 96, "magnetic_order": "none"}, "notes_on_the_results": {"notes": ["The plasma frequency is 2.65 eV in the ab plane and 2.00 along c, with a root mean square of 2.45. On their own k-mesh, these sums have 0.40 states per eV and atom at the Fermi level.", "The resistivity times λ is 27.7 × 10⁻¹⁶ Ω m² in the ab plane and 48.7 along c, with a harmonic mean of 32.3."]}, "run_times": {"this_property": ["r²SCAN+rVV10 single point with band energies (7 atoms, 243 k-points, bands at 48 k-points): 27 s on 4 vCPUs (Intel Xeon).", "r²SCAN+rVV10 single point with band energies, 2 runs (7 atoms, 243 k-points): 7 s (bands at 117 k-points) and 13 s (bands at 320 k-points) on 16 vCPUs.", "BoltzTraP2, band interpolation and Boltzmann transport, 2 runs (7 atoms, 5 bands): 3 s (48 irreducible k-points) and 3 s (117 irreducible k-points) on 4 vCPUs (Intel Xeon).", "Together these used 7.5 vCPU-minutes."]}}